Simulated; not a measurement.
{"step": "TaI5* → TaI4* + I*", "covered_by": "C2H5*, 7 in the cell, or 5.0 a nm²", "face": "Al₃Ta(110)", "about": "Part of a network of reactions for the thermal atomic layer deposition of Al3Ta on itself. The slab was cut from the crystal at rev-vdW-DF2's lattice (a = 3.846, c = 8.550 Å), and is 8.1 Å thick, with its lowest 57% of atoms held and Al outermost. In rev-vdW-DF2 it had the lowest surface energy of 23 endings of 9 low-index faces that aren't polar, each in its smallest cell, at chemical potentials midway between those of the film's equilibria with its two neighbouring solids. In rev-vdW-DF2's tests of this slab with Cl, CO and an adatom, a finer k-mesh than the energies' moved an energy of adsorption by up to 0.01 eV (0.7%), a wider cell (where the site was the same) by 0.01 eV (0.6%), and more held layers by 0.04 eV (2.3%), where the percentages are of those energies' mean size.", "method": "Plane-wave PAW DFT in our DFT code. rev-vdW-DF2 made the structures and vibrations, from starts that learned potentials proposed, and r²SCAN+rVV10, optB88-vdW and RPBE are single points on those structures. optB88-vdW is close kin to rev-vdW-DF2, so their agreement shows little. RPBE has no dispersion, so it binds large fragments too weakly, to the slab and to each other. A star marks what is adsorbed. Energies are electronic, with no zero-point energy unless they say so. PET-MAD ran with D3 dispersion. The slab is Al66Ta18, with its lowest 48 atoms held, in a cell of 1.40 nm² by 30 Å, with a dipole correction. Its k-mesh is 2×2 shifted for structures and 3×3 for energies, which are extrapolated from a Gaussian smearing of 0.2 eV. Each energy had a search for lower electronic states. rev-vdW-DF2's also tested for a magnet, and the other methods have spin only where it found one. In a bond or a structure the slab's atoms are marked (s) and the layer's (l), and z is from the slab's highest atom under the layer alone. Atoms count as bonded within 1.22 times the sum of their covalent radii plus 0.1 Å, and hollows of different stacking aren't told apart. Wavenumbers are with the slab held still, so by the reduced mass the stretch of a bond to one of its atoms is too low, by up to about half where that atom is much the lighter. The layer is held still too, so the stretch of a heavy atom's bond to one of its light atoms can be several times too low. The layer's copies are spectators, and whatever the equation names is added to them. Every structure has that same count, which stay whole on the slab but are arranged anew, and its energy is taken against the layer alone, as its own search arranged it, which needn't be the lowest way. What is added can squeeze the spectators into the rest of a small cell, which can cost more than on a wide face at this coverage. Only a metal atom that is added, bare or in a complex, may bond to spectators, and not if one of its ligands is their like. Any other bond to one counts as another species, and so as another step. Whether such a layer would form, or last at a process's temperature, isn't tested here. Each reactant and product is at its lowest found, in a cell of its own with the whole layer. But TaI5* was sought by landing the free molecule, so a lower form may lie behind a barrier. A path may pass through such a form, and the values still count from the given one.", "the_layer_alone_in_rev-vdW-DF2": {"copies_by_their_bonds": {"C to 1 Al": 7}}, "search": "The learned potential PET-MAD began 18 scans and 40 guesses with the bonds half made, tried tops in 64 further arrangements of the spectators, and refined the lowest. DFT tried 2 of its lowest paths, and a lower one may exist. Moves between sites, of the spectators too, are taken to be faster than the step.", "known_errors": ["Against 15 barriers of small molecules on Ru, Rh, Ir and NiAl, derived from measurements (three are those of functionals that match molecular beams, one of them RPBE), the mean absolute error was 0.41 eV (46% of the mean size) in rev-vdW-DF2, 0.50 (55%) in r²SCAN+rVV10, 0.35 (39%) in optB88-vdW and 0.16 (18%) in RPBE. On average rev-vdW-DF2 put the 7 from the gas 0.56 eV (77%) too low, the 5 splittings on the surface 0.29 eV (31%) too low and the 3 recombinations 0.28 eV (22%) too high. In rev-vdW-DF2, 29 differences between them of over 0.2 eV (0.87 on average) were 58% off, and 86% had the right sign. So rev-vdW-DF2 missed our pass mark (0.2 eV and 25%, with differences under 50% off and 85% right in sign). RPBE met it. Trends between faces are barely tested. No measured case had a halogen, a precursor or a large ligand, or was on Mo or a silicide.", "In all 26 whole reactions that were checked against tabulated enthalpies (of metal halides, carbonyls and RuO₄), all four methods put the way from the gaseous precursor to the film too far uphill, by a mean 1.6 to 1.9 eV a molecule (47% to 57% of the mean size). Their spread doesn't show this error, and how it's shared among the steps is unknown.", "That check is of clean faces. Among spectators only two values were checked, water's binding among O on Ru and CO's barrier to burning among O on Rh (with 0.44 of a layer, against the measured 0.5), and the mean absolute error was 0.18 eV (20% of the mean size) in rev-vdW-DF2, 0.33 (37%) in r²SCAN+rVV10, 0.18 (21%) in optB88-vdW and 0.27 (30%) in RPBE. These are too few for a pass.", "A lower arrangement may exist. A fragment that is no step's reactant has seldom had such a start.", "Of 161 random states and tops on covered faces, a search twice as long from another seed found one lower by over 0.1 eV for 29 (18%), by 1.12 eV at most, and only a higher one for 25. It found one for 1 of the 2 that had none.", "In 14 random cases with no spin in the narrower cells, VASP's r²SCAN+rVV10 gave the saddles' heights over their two ends within 0.008 eV of this program's on average (1.0% of their mean size), and 0.04 eV at worst."], "outcome": "The top is a saddle that was converged on DFT's forces, with a negative curvature along its mode. DFT relaxations from its two sides gave the structures before and after it. Those could stop at 0.05 eV/Å, so either may be a shelf and no true minimum.", "top_above_the_reactants_eV": {"covered": {"rev-vdW-DF2": 0.38, "r²SCAN+rVV10": 0.28, "optB88-vdW": 0.4, "RPBE": 0.99, "range": "0.71 eV, 139% of their mean size (0.12 eV without RPBE)"}, "clean": {"rev-vdW-DF2": 0.12, "r²SCAN+rVV10": 0.36, "optB88-vdW": 0.17, "RPBE": 0.27}}, "top_above_the_free_molecule_eV": {"covered": {"rev-vdW-DF2": -0.28, "r²SCAN+rVV10": -0.43, "optB88-vdW": -0.49, "RPBE": 1.45, "range": "1.94 eV, 293% of their mean size (0.21 eV without RPBE)", "signs": "differ, but only by RPBE's"}, "clean": {"rev-vdW-DF2": -2.57, "r²SCAN+rVV10": -2.53, "optB88-vdW": -2.49, "RPBE": -0.83}}, "rise_of_the_top_from_the_clean_face_eV": {"rev-vdW-DF2": 2.29, "r²SCAN+rVV10": 2.09, "optB88-vdW": 2.0, "RPBE": 2.28, "range": "0.29 eV, 13% of their mean size (0.29 eV without RPBE)", "signs": "agree"}, "rates": {"about": "By transition-state theory, at kT/h over the highest in free energy of the top and the two sides, with no tunnelling, diffusion or count of equivalent paths. Where two fragments meet, a constant is per site, and is to be multiplied by both coverages. The adsorbate's atoms vibrate harmonically on a rigid slab, with imaginary modes and those under 50 cm⁻¹ raised to that, which understates the entropy of what is loosely bound. They leave out the layer's own vibrations and the entropy of its arrangements. The products apart have no energy here, so no rise to them is counted.", "°C": [200, 300, 400], "forward": {"rev-vdW-DF2_zero_point_change_to_the_top_eV": -0.01, "rev-vdW-DF2_prefactor_over_the_top_at_300_°C_per_s": "4.4e+12", "log10_rate_constant_per_s": {"rev-vdW-DF2": [8.7, 9.4, 9.9], "r²SCAN+rVV10": [9.7, 10.2, 10.6], "optB88-vdW": [8.4, 9.2, 9.7], "RPBE": [2.1, 4.0, 5.3], "range": [7.6, 6.2, 5.3], "range_without_RPBE": [1.3, 1.0, 0.9]}}, "from_the_gas": {"about": "Of an ideal gas that is trapped at every collision, and then either leaves or takes this step, on 15 sites a nm². It assumes a free way to where the path begins, which may be a ready hole in the layer, so the real chance may be orders of magnitude lower.", "collisions_per_site_and_s_at_10_Pa": [2800.0, 2600.0, 2400.0], "log10_chance_per_collision_if_the_way_in_is_free": {"rev-vdW-DF2": [-2.9, -3.2, -3.4], "r²SCAN+rVV10": [-1.2, -1.8, -2.2], "optB88-vdW": [-0.7, -1.3, -1.8], "RPBE": [-21.3, -18.4, -16.3], "range": [20.6, 17.1, 14.5], "range_without_RPBE": [2.2, 1.9, 1.6]}}}, "in_rev-vdW-DF2": {"apart": {"TaI5*": "it lies clear of the slab"}, "along_the_path": {"before": {"eV_against_the_top_on_the_structures_mesh": -0.07, "parting_Ta1–I3_Å": 2.85, "bonded": "I to 1 Al"}, "top": {"eV_against_the_top_on_the_structures_mesh": 0.0, "parting_Ta1–I3_Å": 3.5, "bonded": "I to 2 Al"}, "after": {"eV_against_the_top_on_the_structures_mesh": -0.05, "parting_Ta1–I3_Å": 4.35, "bonded": "I to 2 Al"}}, "at_the_top": {"bonds_to_the_slab_Å": {"I3–Al(s)": [2.87, 2.97]}, "own_bonds_Å": {"Ta1–I2": 2.62, "Ta1–I3": 3.5, "Ta1–I4": 2.62, "Ta1–I5": 2.63, "Ta1–I6": 2.63}, "bader_charge_e": -0.38, "bader_charges_e": {"Ta1": 1.57, "I2": -0.34, "I3": -0.61, "I4": -0.32, "I5": -0.34, "I6": -0.34}, "work_function_eV": {"the_layer_alone": 4.51, "with_it": 4.48}, "moment_of_the_cell_μB": 0.65, "wavenumbers_cm-1": "27i 10 16 23 27 31 39 43 47 56 65 66 77 85 163 196 218 219", "to_the_nearest_spectators_Å": ["I3–H(l) 2.92", "I3–H(l) 3.04", "I4–H(l) 3.10"], "structure_Å": "Ta1 0.00 0.00 5.74; I2 0.47 -2.58 5.59; I3 -0.19 -0.50 2.27; I4 1.98 1.57 5.05; I5 0.10 0.28 8.35; I6 -2.43 0.91 5.32; Al(s) 1.10 -0.25 -0.27; Al(s) -1.62 -0.21 -0.30; H(l) 2.50 0.62 2.03; H(l) -2.85 -1.96 2.03; H(l) 2.03 4.33 3.63"}}, "notes": ["TaI5* is bound differently on the clean face (Ta to 3 Al and 1 Ta; I to 2 Al (×2); I to 1 Al (×2)), so the two faces' values are of unlike states.", "The two faces' tops are bound in unlike ways, so their difference includes a change of path.", "In RPBE the reactant lies above the free molecule at this structure, so barriers and rates from that state mean little there."], "doubts": ["The barrier to getting through the layer from the gas has no estimate here, and may be what limits this step.", "Some of these results are doubtful; see the notes after them."], "notes_on_the_results": {"doubts": ["In rev-vdW-DF2 1 of 5 starts of TaI5* on the clean face didn't stay as they were. The lowest of those became TaI4* + I*, 1.18 eV below the given state, which may be short-lived."]}, "run_times": ["a search for a fragment's layers with the learned potential PET-MAD (210 atoms): 9,324 s on 16 vCPUs (AMD EPYC).", "anneals by molecular dynamics, and relaxations with a learned potential, and not DFT (133 atoms): 137 s on one shared H100.", "relaxations with a learned potential, and not DFT (133 atoms): 3 s on one shared H100.", "rev-vdW-DF2 relaxation of a slab in our DFT code, 5 runs (133 atoms): 172 to 343 s each on 16 vCPUs (AMD EPYC, Intel Xeon).", "rev-vdW-DF2 single point on a slab in our DFT code, with a search for lower electronic states, 3 runs (133 atoms): 73 to 488 s each on 16 vCPUs (AMD EPYC, Intel Xeon).", "a search for a fragment's poses with the learned potential PET-MAD (90 atoms): 703 s on 16 vCPUs (Intel Xeon).", "a search for a step's saddles with the learned potential PET-MAD, 2 runs (90 to 139 atoms): 1,010 to 4,291 s each on 16 vCPUs (AMD EPYC).", "a search for a fragment's poses among spectators with the learned potential PET-MAD (139 atoms): 963 s on 16 vCPUs (AMD EPYC).", "rev-vdW-DF2 search for a saddle and its ends in our DFT code, with the learned potential PET-MAD choosing the steps (139 atoms): 1,389 s on 16 vCPUs (AMD EPYC).", "r²SCAN+rVV10 single point on a slab in our DFT code, with a search for lower electronic states (133 atoms): 376 s on 16 vCPUs (Intel Xeon).", "optB88-vdW single point on a slab in our DFT code, with a search for lower electronic states (133 atoms): 72 s on 16 vCPUs (AMD EPYC).", "RPBE single point on a slab in our DFT code, with a search for lower electronic states (133 atoms): 68 s on 16 vCPUs (Intel Xeon).", "rev-vdW-DF2 single point on a slab in our DFT code, with a search for lower electronic states (139 atoms): 292 s on 32 vCPUs (Intel Xeon).", "r²SCAN+rVV10 single point on a slab in our DFT code, with a search for lower electronic states (139 atoms): 1,120 s on 32 vCPUs (Intel Xeon).", "optB88-vdW single point on a slab in our DFT code, with a search for lower electronic states (139 atoms): 271 s on 32 vCPUs (Intel Xeon).", "RPBE single point on a slab in our DFT code, with a search for lower electronic states (139 atoms): 280 s on 32 vCPUs (Intel Xeon).", "rev-vdW-DF2 force constants of an adsorbate by finite differences in our DFT code (139 atoms): 1,152 s on 16 vCPUs (AMD EPYC)."]}